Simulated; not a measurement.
{"formula": "HgVO3", "space_group": "P-1", "property": "relaxed structure and formation energy", "method": {"name": "r²SCAN+rVV10", "program": "dft", "known_error": "On layered crystals in our tests, it missed measured formation enthalpies by 0.08 eV per atom and volumes by 1.9% on average. Its competing phases and elements may have used one too. Put on one zero, their energies agreed within 0.13 meV per atom in nine of ten, but about one magnetic run in fifty ended in another state."}, "notes": ["The values with spin–orbit coupling rest on a further run, with no atom moved. All the others leave it out.", "The hull is built from a list of measured and predicted phases of these elements, in the same method. Most of those were relaxed by a learned potential and then loosely by DFT, which in a few left the potential's cell as it was.", "In our tests the cohesive energies of 22 transition metals missed by 0.4 eV per atom on average, and a compound carries its elements' errors in proportion.", "A label such as O1 counts that element's sites, in the structure's order.", "The formation energy is relative to solid Hg, bcc V and O₂ molecules.", "In our tests on thirteen oxides of pentavalent V, the gap in r²SCAN was from 13% narrower than the measured one to 30% wider, and more often wider."], "caution": "Some of these results are doubtful; see the notes after them.", "values": {"formation_energy_eV_per_atom": -1.913, "energy_above_hull_meV_per_atom": 0, "cohesive_energy_eV_per_atom": 4.76, "band_gap_eV": 2.06, "gap_is_direct": false, "least_direct_gap_eV": 2.31, "density_g_per_cm3": 7.09, "volume_Å3_per_atom": 14.03, "magnetic_order": "none", "formation_energy_with_spin_orbit_eV_per_atom": -1.91, "band_gap_with_spin_orbit_eV": 2.07, "least_direct_gap_with_spin_orbit_eV": 2.32, "dimensions_of_bonding": 2, "is_polar": false, "nearest_neighbours_Å": {"V–O": 1.6, "Hg–O": 2.12}, "neighbours": {"Hg": "3 O (1 at 2.12, 1 at 2.72 and 1 at 2.76 Å) and 1 Hg at 2.55 Å [HgO₃, with angles of 72, 73 and 129°; 1 more O at 2.98 Å]", "V": "5 O at 1.60 to 2.00 Å [distorted VO₅ square pyramid]", "O1": "3 V (1 at 1.87, 1 at 1.90 and 1 at 2.00 Å)", "O2": "1 V at 1.60 Å and 1 Hg at 2.76 Å (V–O–Hg 113°)", "O3": "1 V at 1.72 Å and 2 Hg at 2.12 and 2.72 Å"}, "shortest_distances_of_other_pairs_Å": {"V–V": 3.06, "Hg–V": 3.46}, "lowest_mixture_of_other_formulas": [{"formula": "HgV2O6", "space_group": "Pbca", "share_of_atoms": 0.9, "formation_energy_eV_per_atom": -2.101, "structure_is_from": "the Materials Project"}, {"formula": "Hg", "share_of_atoms": 0.1}], "energy_above_that_mixture_meV_per_atom": -22}, "structure": {"cell": {"a": 3.565, "b": 4.663, "c": 8.658, "alpha": 92.25, "beta": 102.72, "gamma": 89.64}, "sites": [["Hg", "2i", 0.1402, 0.1843, 0.423], ["V", "2i", 0.327, 0.6233, 0.1355], ["O", "2i", 0.2003, 0.4814, 0.909], ["O", "2i", 0.3351, 0.9671, 0.1506], ["O", "2i", 0.4146, 0.5169, 0.3284]], "relaxed_in": "r²SCAN+rVV10", "before_relaxation": {"source": "a calculated one from the Materials Project", "space_group": "P-1", "cell": {"a": 3.583, "b": 4.879, "c": 8.626, "alpha": 93.68, "beta": 101.54, "gamma": 91.26}, "sites": [["Hg", "2i", 0.1404, 0.1803, 0.423], ["V", "2i", 0.3237, 0.6201, 0.1378], ["O", "2i", 0.2052, 0.4775, 0.9102], ["O", "2i", 0.3455, 0.9535, 0.16], ["O", "2i", 0.3976, 0.5142, 0.3283]]}}, "notes_on_the_results": {"notes": ["DFT reaches this structure both by itself and after a learned potential has taken the relaxation's first steps. No distortion of lower symmetry was looked for, except any that an order of spins or orbitals brings, so the crystal may be unstable against one.", "Through its 3 O, Hg shares an edge with 1 Hg, and corners with 3 V. Through its 5 O, V shares edges with 2 V, and corners with 3 Hg and 2 V (V–O–V 143°).", "The strongest bonds, judged by their lengths, form layers, and the shortest contact between those is Hg–O at 2.72 Å. The longer bonds between the layers would make it count as three-dimensional if all were about 0.1 Å shorter, so calling it layered says little about how firmly the layers hold.", "Learned potentials relaxed some other structures of this formula and put them higher, and DFT didn't calculate them, so one may still be lower.", "No moments survive from a start with parallel spins.", "The band gap is indirect, from the zone-boundary point k = (0.5, 0, 0) to the zone-boundary point k = (0.5, 0.5, −0.5). The least direct gap lies at the zone-boundary point k = (0.5, 0, 0). Here k is in the reciprocal axes of the conventional cell."]}, "run_times": {"relaxation_and_ground_state": ["r²SCAN+rVV10 single point, 3 runs (10 atoms): from 10 s (48 k-points) to 58 s (80 k-points, spin-polarised) on 4 vCPUs, summing to 85 s.", "r²SCAN+rVV10 relaxation, 5 runs (10 atoms): from 13 s (48 k-points, 6 steps) to 26 s (72 k-points, 15 steps) on 4 vCPUs, summing to 94 s.", "r²SCAN+rVV10 single point with band energies (10 atoms, 80 k-points, bands at 234 k-points): 9 s on 16 vCPUs (AMD EPYC).", "r²SCAN+rVV10 single point with band energies, 2 runs (10 atoms, 80 k-points): 9 s (bands at 15 k-points) and 15 s (bands at 44 k-points) on 4 vCPUs (AMD EPYC).", "r²SCAN+rVV10+SOC single point with band energies (10 atoms, 48 k-points, bands at 13 k-points): 8 s on 16 vCPUs (AMD EPYC).", "Together these used 18 vCPU-minutes."]}}